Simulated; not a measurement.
{"formula": "K3Ra2UO6", "space_group": "C2/m", "property": "orbital make-up of the electronic states", "method": {"name": "r²SCAN+U (U = 1 eV on uranium), with Löwdin's projections of the states", "program": "dft", "known_error": "We haven't tested it with a U on an f shell, and without a U another choice of orbitals often changes a share by 10 to 60% of itself, and typically moves a centre by 0.1 eV, or by 0.3 for an early metal's d and 0.7 for a metal's p."}, "notes": ["The DFT code projects the states on free atoms' orbitals, made orthogonal by Löwdin's method, and our own script averages over energy, so counts and shares are approximate.", "A shell's centre is the mean energy of the middle 80% of its filled states, over all its element's atoms, and its marks are the means around their 10% and 90% points. Its count includes its share of the bonds, so a formally empty shell has one too.", "What a shell has below the lowest energy that is counted, as in the 2s bands of N, O and F, is left out, so its count can be short.", "Energies are from the valence-band top, and states are counted down to −12 eV, or −17 for K 3p. A shell may have gaps between its marks, so its centre is a mean and needn't be a level. Weight in a distant band can pull a mark far out, and the centre too.", "The U lowers the filled states of the shell that it acts on and raises the empty ones, so these figures depend on its size.", "In reality the 5f states of U are much changed by spin–orbit coupling and by correlation, which are left out, so their figures are only a rough guide.", "The shares of the highest filled and the lowest empty state are means over any states that are degenerate with them. Those within 0.3 eV can differ, since a flatter band nearby can outweigh that state.", "The empty d shell of Ra is projected on for the shares, and not for the counts.", "The d shells of Ra and U are wide enough to take in part of the neighbours' states, so their weight in the filled states can be too high.", "The remaining notes are on the crystal's structure and ground state.", "Nearly all the compounds of Ra from which the hull is built are copies of like elements' compounds, so a missing competing phase is likelier than usual.", "The ground state's moments on uranium are the spins alone, without the orbital moments that spin–orbit coupling brings. The real moments on uranium, and their order, may be quite different, or they may vanish.", "In our tests on UO₂, CeO₂ and CeF₃, the gap in r²SCAN+U was about 1 to 3 eV too narrow (against the measured gaps in Chen and Kaltsoyannis, J. Phys. Chem. C 126, 11426, 2022; Lukens et al., Chemical Science, 2023; and Itoh et al., Journal of Luminescence, 2009).", "With spin–orbit coupling a gap in r²SCAN+U is usually too narrow, so it needn't be nearer the real one than the gap without.", "r²SCAN+U can choose the wrong magnetic order, or give one to a crystal that really has none."], "caution": "Some of these results are doubtful; see the notes after them.", "structure": {"cell": {"a": 6.701, "b": 11.711, "c": 6.58, "beta": 109.97}, "sites": [["K", "2a", 0, 0, 0], ["K", "4g", 0, 0.3476, 0], ["Ra", "4h", 0, 0.1679, 0.5], ["U", "2d", 0, 0.5, 0.5], ["O", "4i", 0.2916, 0, 0.6933], ["O", "8j", 0.2005, 0.3659, 0.7005]], "relaxed_in": "r²SCAN+U (U = 1 eV on uranium)", "starting_structure": "a guess, made by putting other elements into another crystal's structure, with its cell estimated from like compounds, by learned potentials and a fit to DFT's volumes"}, "values": {"filled_shells": {"K 3p": {"electrons_per_atom": 5.9, "centre_eV": -14.07, "lower_mark_eV": -14.3, "upper_mark_eV": -13.9}, "U 6d": {"electrons_per_atom": 1.7, "centre_eV": -3.36, "lower_mark_eV": -4.7, "upper_mark_eV": -2.7}, "U 5f": {"electrons_per_atom": 2.6, "centre_eV": -1.4, "lower_mark_eV": -2.7, "upper_mark_eV": 0.0}, "O 2p": {"electrons_per_atom": 5.1, "centre_eV": -2.46, "lower_mark_eV": -3.5, "upper_mark_eV": -1.6}}, "shares_within_0.3_eV_of_the_valence_band_top_percent": {"U 5f": 99, "Ra 6d": 1}, "shares_within_0.3_eV_of_the_conduction_band_bottom_percent": {"U 5f": 30, "Ra 6d": 21, "O 2p": 4, "U 6d": 1, "the rest": 45}, "shares_of_the_highest_filled_state_percent": {"U 5f": 99}, "shares_of_the_lowest_empty_state_percent": {"Ra 6d": 13, "O 2p": 8, "U 6d": 1, "the rest": 78}, "other_spins_edge_below_the_valence_band_top_eV": 1.33, "other_spins_edge_above_the_conduction_band_bottom_eV": 0.01, "top_and_bottom_have_opposite_spins": false}, "ground_state": {"method": "r²SCAN+U", "program": "dft", "energy_above_hull_meV_per_atom": 0, "magnetic_order": "ferromagnetic", "kind_of_order_is_decided_in_this_method": false}, "notes_on_the_results": {"notes": ["The highest energy at which K 3p holds most of the states is −13.85 eV, and the next band begins 2.70 eV above that.", "The rest of the states lies in shells that aren't named, such as most elements' outer s, or in no orbital, as between the atoms. At the conduction-band bottom it is so large that the named shells are a poor description. Most metals' empty p shells aren't projected on, so their neighbours' counts and shares take in part of that weight.", "The remaining notes are on the crystal's structure and ground state.", "The magnetic order is undecided, since the lowest states are too close to rank with confidence.", "The electrons with a U may settle in several states, and this is the lowest that a search found in this cell."]}, "run_times": {"this_property": ["r²SCAN+U single point with density of states, 2 runs (12 atoms, 100 k-points, 900-point k-mesh for the density of states, spin-polarised): 47 s to 2.2 min each on 16 vCPUs.", "Of these, the runs added for the analysis of the shells (methods run: r²SCAN+U) used 35 vCPU-minutes.", "Of these, the runs added for the analysis of the band edges (methods run: r²SCAN+U) used 13 vCPU-minutes.", "A calculation may also rest on runs that weren't added for it."]}}